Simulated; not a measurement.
{"formula": "Pu2C3", "space_group": "I-43d", "property": "magnetic ground state among collinear orders", "method": {"name": "r²SCAN", "program": "dft", "known_error": "On compounds of Ce, Yb and the actinides in our tests, it told rightly whether a magnet has a net moment or is an antiferromagnet in 29 of 41, and gave moments to 30 of 43 that have no magnetic order."}, "notes": ["The moments are spins alone, and a site's is that within a sphere whose radius is about 0.4 of its atom's shortest bond.", "The values with spin–orbit coupling rest on a further run, with no atom moved and the spins started along c. All the others leave it out.", "A partly filled 5f shell has several states in r²SCAN, and a calculation can end in one that is up to 0.1 eV per atom above the lowest, with another gap and another ranking of the magnetic orders. In our tests, r²SCAN's volumes for metals with moments on plutonium ran from 6% too small to 10% too large.", "The moments on plutonium are the spins alone, without the orbital moment, which opposes the spin and is usually as large or larger. The real moments on plutonium, and their order, may be quite different, and in many such metals they vanish. With five 5f electrons plutonium's real moment is about 1 μB at most, and with six it is zero, so a larger spin here doesn't mean a larger real moment.", "The fillings of the 5f orbitals in these states weren't compared, so some of the difference between them may not be a coupling of the spins.", "DFT can miss strong correlation in the 5f bands of plutonium, so the real states at the Fermi level may be quite different.", "r²SCAN can give a metal moments that are too large, or that the real one lacks, and can choose the wrong order."], "caution": "Some of these results are doubtful; see the notes after them.", "values": {"magnetic_order": "antiferromagnetic", "kind_of_order_is_decided_in_this_method": true, "net_moment_μB_per_formula_unit": 0.0, "site_moments_μB": {"Pu": [4.39, -4.39], "C": [0.03, -0.03]}, "with_spin_orbit": {"sizes_of_spin_moments_μB": {"Pu": 4.12}}, "without_it_on_the_same_k_points": {"sizes_of_spin_moments_μB": {"Pu": 4.39}}, "list_of_orders": [{"order": "the ground state's order (spins opposed in none of the Pu–Pu pairs at 3.40 Å and all at 3.61 Å)", "energy_meV_per_magnetic_atom": -151}, {"order": "spins opposed in 1/4 of the Pu–Pu pairs at 3.40 Å and 3/4 at 3.61 Å", "energy_meV_per_magnetic_atom": -125}, {"order": "spins opposed in half of the Pu–Pu pairs at 3.40 Å and all at 3.61 Å", "energy_meV_per_magnetic_atom": -99}, {"order": "spins opposed in half of the Pu–Pu pairs at 3.40 Å and half at 3.61 Å", "energy_meV_per_magnetic_atom": -97}, {"order": "spins opposed in all of the Pu–Pu pairs at 3.40 Å and half at 3.61 Å", "energy_meV_per_magnetic_atom": -72}, {"order": "parallel spins", "energy_meV_per_magnetic_atom": 0}]}, "structure": {"cell": {"a": 8.29}, "sites": [["Pu", "16c", 0.0519, 0.0519, 0.0519], ["C", "24d", 0.2937, 0, 0.25]], "relaxed_in": "r²SCAN", "starting_structure": "a measured one from the Crystallography Open Database"}, "measured": ["Measurements find no magnetic order, down to 2 K, by magnetic susceptibility, on a polycrystal (Yamamoto et al., arXiv:2506.09911, 2025)."], "ground_state": {"method": "r²SCAN", "program": "dft", "energy_above_hull_meV_per_atom": 0}, "notes_on_the_results": {"notes": ["By their coarse meshes of k-points, the list's energies can be several meV off.", "Its volume ends 6% larger than in the measured structure from which it began, which is beyond the usual error.", "Spins are parallel out to 3.39 Å, and opposed in all of the Pu–Pu pairs at 3.59 Å and in all at 3.79 Å.", "This is the lowest state found from 16 collinear starts. The list's distances and energies, per Pu, are from rougher runs with fewer k-points, on the structure to which parallel spins first relaxed. With the two compared states relaxed and with the full k-points, this state lies 148 meV per Pu below parallel spins. The list leaves out further states, from −96 up."]}}